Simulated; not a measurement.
{"film": "amorphous In–Ga–Zn oxide (In:Ga:Zn = 4:1:1)", "defect": "one H in an oxygen vacancy", "method": "Plane-wave PAW DFT in VASP 6.6.1, with the potentials In_d, Ga_d_GW, Zn, O and H, at 450 eV, in a periodic amorphous cell of about 72 metal atoms, made self-consistent at the one k-point (¼, ¼, ¼). Each run begins with a rough one in PBEsol, which in a charged cell gives a BRMIX warning, as it starts from neutral atoms. Every run is a single point at a structure that r²SCAN relaxed in our DFT code, in a cell that a learned potential had quenched. A defect's structure is a minimum from a search about one site. It needn't be the lowest there, nor its charge the stable one. The cell has one defect for about 100 O, and a uniform background cancels any charge. Its O are matched to the perfect film's by the least movement, which also names any vacant site, and a distance from the defect is from the nearest of that site and its H. r²SCAN and LAK are meta-GGAs, and HSE06 is a screened hybrid. A hyperfine coupling, as ESR or ENDOR sees it, is between the cell's one unpaired electron and a nucleus, with the atoms at rest, scalar relativity and no spin–orbit coupling. It has an isotropic (Fermi contact) part and a dipolar one, and its principal values include both. The core's polarisation is included for O, and left out for the metals. The nuclear g-factors are 5.586 for ¹H, −0.758 for ¹⁷O, 1.231 for ¹¹⁵In, 1.344 for ⁶⁹Ga and 0.350 for ⁶⁷Zn, from PySCF's table. An atom's spin is that within its own sphere, so the atoms' spins add up to less than one, and H's small sphere holds only about 37% of a neutral H atom's. The spread is the share of the atoms over which the spin lies, by the participation ratio of their spins' sizes. The pattern's standard deviation is that in field of all the ESR lines together, resolved splittings included, from the couplings of all the cell's In, Ga and H, taken as those isotopes, over all directions, at a g of 2 and in a much greater field. It isn't one line's width, and where one nucleus gives most of it, ESR may see separate lines. In, Ga and Zn count as bonded to O within 2.65, 2.35 and 2.5 Å, and to H within 2.45, 2.2 and 2.25, and H to O within 1.3.", "film's_making": "The film is modelled by 7 cubic, periodic and stoichiometric cells of 174 atoms, with no surface and no hydrogen of their own. A learned potential cooled each from a melt, at 10 K/ps from 1,900 to 700 K, at no pressure. 1 more of this film's cells was dropped for beginning to crystallise. r²SCAN relaxed the cells to zero pressure, though a cube keeps a shear stress of about 1 GPa, and aged them: it put a vacancy (neutral, and +2) or a proton at each O, or a hydride beside each metal atom, relaxed, undid that and relaxed again, and kept any form that was over 0.04 eV lower with no O–O or metal–metal bond. A wider search can still find lower ones. A sputtered or ALD film isn't made so, and its structure may differ.", "known_errors": "Such a form is almost never the stable one, and many sites have none. Of about 2,100, 99% lay over the mean of the two neighbouring charges in HSE06, and a neutral H atom by 1.7 to 3.2 eV. In eight small radicals in r²SCAN, each element's largest principal values were on average within 3% of those of PySCF with all electrons. In another, whose spin lies in a p orbital of O, r²SCAN's isotropic part there was 50% too large, and HSE06's 4%. At a Zn with spin in its d shell, the core's term that is left out can exceed the isotropic coupling. In six defects' cells in r²SCAN, four k-points moved the largest isotropic coupling by at most 3%, though in three the gap closed, so a larger cell, which wasn't tried, might not hold the electron so. LAK's and HSE06's values are at r²SCAN's structure, and would differ at their own. No second code has repeated a film.", "lab_check": "Against the largest principal values at ten nuclei, of interstitial Zn in ZnSe, H in CaF₂, muonium in MgO and the radicals ZnH, GaO and InO, HSE06's median miss was 5%, with eight within 30%, which passes our bars of 15% and three quarters. r²SCAN's was 5%, and LAK's 6%. But the only Ga and In among them, in GaO and InO, were 46 and 68% too small in HSE06, 30 and 44% in r²SCAN, and 10 and 12% in LAK. We found no measured coupling of a vacancy, or in a film.", "series": "Hyperfine couplings: single H atoms in oxygen vacancies in amorphous In–Ga–Zn oxide (In:Ga:Zn = 4:1:1)", "cell": {"name": "cell 4, site 133", "atoms_with_no_defect": "In48 Ga12 Zn12 O102", "side_Å": 13.05, "film's_density_g/cm³": 6.37}, "charge": "0", "hydrogen_is": "H on metal", "metals_about_the_vacant_site_in_the_perfect_film": "In3Zn", "atoms_within_4_Å_of_the_defect_or_described_below,_by_their_numbers_in_this_cell,_xyz_in_Å": "the vacant site: -0.10 -0.08 -0.14; H 173: 0.00 0.00 0.00; Zn 65: -0.51 0.63 -1.54; In 9: 1.44 1.35 0.66; In 33: -1.57 0.05 1.37; O 100: 0.42 2.38 -0.89; O 79: -1.46 -0.89 -2.22; O 155: 0.02 1.35 2.36; O 91: 1.50 -0.15 -2.47; O 147: -0.52 -1.45 2.51; O 170: 1.72 -2.37 0.44; O 74: -2.17 1.93 0.80; O 93: -3.02 -0.94 0.19; O 112: 2.44 0.07 2.09; O 154: -1.29 -3.42 -0.06; In 43: 0.24 -3.26 1.60; In 45: -2.70 -2.42 -1.18; In 16: 0.13 -1.39 -3.57; O 162: -0.64 1.75 -3.29; In 2: 1.64 2.05 -2.65; In 44: 3.43 -1.32 0.88; O 137: 3.07 2.02 -0.93; In 10: 0.80 -0.30 3.75; In 28: 1.20 -3.99 -4.46; In 41: 4.50 -4.07 -3.88; O 129: -0.86 -3.96 -5.07; O 104: 1.09 -4.21 -2.29", "about_this_form": ["A wider search in r²SCAN has since found a lower form at this site and charge."], "electrons": "one more than O²⁻, OH⁻, H⁻ and H₂ need", "spin's_spread": {"r²SCAN": 0.04, "LAK": 0.036, "HSE06": 0.035}, "atom_with_the_most_spin_in_its_sphere": {"r²SCAN": "In 16", "LAK": "In 16", "HSE06": "In 16"}, "nuclei,_which_are_any_H_and_the_atoms_with_the_most_spin_or_contact_density": [{"nucleus": "¹H of atom 173", "neighbours_(and_how_many_O_each_metal_has)": "Zn at 1.74 Å (4 O), In at 2.08 Å (5 O), In at 2.09 Å (5 O); nearest O at 2.58 and 2.72 Å", "spin_in_s,_p_and_d": {"r²SCAN": "0.002 0.000 0.000", "LAK": "0.002 0.000 0.000", "HSE06": "0.002 0.000 0.000"}, "isotropic_coupling_MHz": {"r²SCAN": 8.7, "LAK": 6.6, "HSE06": 6.3}, "principal_values_MHz": {"r²SCAN": [8.0, 8.2, 10.0], "LAK": [5.8, 6.1, 7.9], "HSE06": [5.6, 5.8, 7.7]}}, {"nucleus": "¹¹⁵In of atom 16", "neighbours": "O at 2.15, 2.15, 2.20 and 2.48 Å; nearest metal Zn at 2.93 Å", "from_the_defect_Å": 3.68, "in_the_perfect_film": "O at 2.15, 2.15, 2.19, 2.20, 2.25 and 2.25 Å; nearest metal Zn at 2.70 Å", "moved_from_there_Å": 2.24, "spin_in_s,_p_and_d": {"r²SCAN": "0.145 0.089 0.002", "LAK": "0.160 0.101 -0.002", "HSE06": "0.171 0.089 0.004"}, "isotropic_coupling_MHz": {"r²SCAN": 4590, "LAK": 4881, "HSE06": 4863}, "principal_values_MHz": {"r²SCAN": [4501, 4502, 4768], "LAK": [4779, 4781, 5081], "HSE06": [4766, 4769, 5055]}}, {"nucleus": "¹⁷O of atom 129", "neighbours_(and_how_many_O_each_metal_has)": "In at 2.15 Å (5 O), In at 2.18 Å (5 O), Zn at 2.20 Å (5 O), In at 2.34 Å (6 O)", "from_the_defect_Å": 6.32, "in_the_perfect_film": "In at 2.10 Å (5 O), Zn at 2.18 Å (5 O), In at 2.21 Å (5 O), In at 2.34 Å (6 O)", "moved_from_there_Å": 0.04, "spin_in_s,_p_and_d": {"r²SCAN": "0.006 0.088 0.000", "LAK": "0.006 0.089 0.000", "HSE06": "0.006 0.085 0.000"}, "isotropic_coupling_MHz": {"r²SCAN": -50.6, "LAK": -54.5, "HSE06": -51.0}, "principal_values_MHz": {"r²SCAN": [-33.7, -34.1, -84.1], "LAK": [-38.7, -39.0, -85.8], "HSE06": [-34.1, -34.6, -84.2]}}, {"nucleus": "¹⁷O of atom 104", "neighbours_(and_how_many_O_each_metal_has)": "In at 2.18 Å (5 O), In at 2.21 Å (6 O), In at 2.23 Å (6 O), Zn at 2.30 Å (5 O)", "from_the_defect_Å": 4.8, "in_the_perfect_film": "In at 2.15 Å (6 O), In at 2.20 Å (5 O), In at 2.33 Å (6 O), In at 2.39 Å (6 O)", "moved_from_there_Å": 0.52, "spin_in_s,_p_and_d": {"r²SCAN": "0.006 0.076 0.000", "LAK": "0.007 0.080 0.000", "HSE06": "0.007 0.071 0.000"}, "isotropic_coupling_MHz": {"r²SCAN": -52.4, "LAK": -57.2, "HSE06": -52.5}, "principal_values_MHz": {"r²SCAN": [-37.6, -38.3, -81.3], "LAK": [-42.9, -43.3, -85.4], "HSE06": [-38.0, -38.9, -80.6]}}, {"nucleus": "¹¹⁵In of atom 28", "neighbours": "O at 2.14, 2.15, 2.18, 2.22 and 2.48 Å; nearest metal Zn at 2.90 Å", "from_the_defect_Å": 5.97, "in_the_perfect_film": "O at 2.10, 2.14, 2.20, 2.24 and 2.24 Å; nearest metal Zn at 3.20 Å", "moved_from_there_Å": 0.11, "spin_in_s,_p_and_d": {"r²SCAN": "0.016 0.021 0.011", "LAK": "0.014 0.023 0.010", "HSE06": "0.019 0.022 0.012"}, "isotropic_coupling_MHz": {"r²SCAN": 476, "LAK": 395, "HSE06": 518}, "principal_values_MHz": {"r²SCAN": [442, 443, 542], "LAK": [358, 359, 469], "HSE06": [481, 482, 591]}}, {"nucleus": "¹¹⁵In of atom 2", "neighbours": "O at 2.13, 2.17, 2.17, 2.22, 2.24 and 2.38 Å; nearest metal Zn at 2.80 Å", "from_the_defect_Å": 3.72, "in_the_perfect_film": "O at 2.06, 2.07, 2.14, 2.31, 2.36 and 2.42 Å; nearest metal Zn at 2.83 Å", "moved_from_there_Å": 0.16, "spin_in_s,_p_and_d": {"r²SCAN": "0.002 0.001 0.001", "LAK": "0.002 0.002 0.001", "HSE06": "0.002 0.002 0.001"}, "isotropic_coupling_MHz": {"r²SCAN": 66.8, "LAK": 55.9, "HSE06": 57.1}, "principal_values_MHz": {"r²SCAN": [64.3, 64.6, 71.5], "LAK": [53.2, 53.6, 61.0], "HSE06": [54.5, 54.9, 62.0]}}, {"nucleus": "¹¹⁵In of atom 41", "neighbours": "O at 2.14, 2.14, 2.16, 2.22 and 2.25 Å; nearest metal In at 3.16 Å", "from_the_defect_Å": 7.15, "in_the_perfect_film": "O at 2.16, 2.18, 2.23, 2.28, 2.30 and 2.32 Å; nearest metal Ga at 3.08 Å", "moved_from_there_Å": 0.23, "spin_in_s,_p_and_d": {"r²SCAN": "0.002 0.001 0.000", "LAK": "0.001 0.001 0.000", "HSE06": "0.001 0.001 0.000"}, "isotropic_coupling_MHz": {"r²SCAN": 50.2, "LAK": 34.4, "HSE06": 37.8}, "principal_values_MHz": {"r²SCAN": [48.5, 49.0, 53.1], "LAK": [32.8, 33.2, 37.3], "HSE06": [36.2, 36.6, 40.7]}}], "ESR_pattern's_standard_deviation_mT": {"whole": {"r²SCAN": 473.9, "LAK": 502.7, "HSE06": 502.1}, "without_the_nucleus_that_adds_most": {"r²SCAN": 50.3, "LAK": 41.9, "HSE06": 54.2}}, "run_times": ["r²SCAN single point with spin, and hyperfine couplings, in VASP (174 atoms): 2,963 s on 16 vCPUs (AMD EPYC).", "LAK single point with spin, and hyperfine couplings, in VASP (174 atoms): 2,277 s on 16 vCPUs (AMD EPYC).", "HSE06 single point with spin, and hyperfine couplings, in VASP (174 atoms): 3,952 s on 32 vCPUs (AMD EPYC)."]}